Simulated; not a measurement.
{"formula": "SrAl2O4", "space_group": "C2", "property": "piezoelectric response", "method": {"name": "r²SCAN, from the Berry phases and stresses of strained cells, the Born charges and the vibrations at Γ, at 0 K", "program": "dft", "known_error": "In our tests of r²SCAN on three crystals like wurtzite, d₃₃ was 2 to 20% from the measured one, and a soft crystal's coefficients, or those whose electrons' and atoms' parts largely cancel, can be much further off."}, "notes": ["The coefficients are the independent ones of one domain, in Voigt's notation, with x along a and y in the plane of a and b. e is for a held strain, and d for a free crystal. Both change sign in the inverted crystal.", "The remaining notes are on the crystal's structure and ground state.", "The gap in r²SCAN is typically 20 to 30% too narrow, by our tests."], "caution": "The crystal's structure or ground state is in some doubt; see the notes after the results.", "values": {"largest_longitudinal_e_C_per_m2": 0.94, "largest_longitudinal_d_pC_per_N": 8.7, "largest_shear_d_pC_per_N": 15.3, "size_of_hydrostatic_d_pC_per_N": 4.5, "largest_longitudinal_g_mV_m_per_N": 121, "largest_thickness_coupling_k2_percent": 9.1, "largest_shear_thickness_coupling_k2_percent": 7.2, "largest_clamped_film_e31f_C_per_m2": 0.46, "largest_harvesting_figure_GPa": 2.0, "e_C_per_m2": {"e14": -0.01, "e16": -0.6, "e21": -0.28, "e22": -0.94, "e23": -0.01, "e25": -0.12, "e34": -0.36, "e36": 0.22}, "d_pC_per_N": {"d14": 0.8, "d16": -14.0, "d21": 2.2, "d22": -8.7, "d23": 1.9, "d25": -2.9, "d34": -7.5, "d36": 5.6}, "elastic_constants_GPa": {"C11": 147, "C12": 74.6, "C13": 52.2, "C22": 136, "C23": 44.8, "C33": 150, "C44": 50.9, "C55": 60.3, "C66": 43.3, "C15": 20.8, "C25": 1.8, "C35": 9.7, "C46": 3.3}}, "structure": {"cell": {"a": 8.974, "b": 5.069, "c": 8.502, "beta": 93.64}, "sites": [["Sr", "4c", 0.0126, 0, 0.2413], ["Al", "4c", 0.1659, 0.4799, 0.5529], ["Al", "4c", 0.1671, 0.5339, 0.9437], ["O", "2a", 0, 0.6722, 0], ["O", "2b", 0, 0.3044, 0.5], ["O", "4c", 0.1667, 0.6128, 0.7434], ["O", "4c", 0.1735, 0.1909, 0.9699], ["O", "4c", 0.1867, 0.7507, 0.4295]], "relaxed_in": "r²SCAN", "starting_structure": "a calculated one from the Materials Project"}, "ground_state": {"method": "r²SCAN", "program": "dft", "energy_above_hull_meV_per_atom": 15, "magnetic_order": "none"}, "notes_on_the_results": {"notes": ["The longitudinal e is largest in size along (x, y, z) = (0.31, 0.95, 0.00), at −0.94 C/m². Of that, +0.11 comes from the electrons with the atoms held, and −1.05 from the atoms' shifts.", "A plate's most nearly longitudinal thickness vibration has a coupling k² of up to 9.1%, with the plate's normal along b. Along it, the static permittivity with the cell held is 7.3, and the stiffness against stretching is 136 GPa. A shear thickness vibration's k² is up to 7.2%, with the normal along (x, y, z) = (−1.00, 0.00, 0.06). Its motion is along (x, y, z) = (0.00, 1.00, 0.00), with an e of 0.61 C/m² in size and a stiffness at zero field of 42.9 GPa. The static permittivity along that normal is 12.9.", "In a film that its substrate holds in the plane, the transverse coefficient e₃₁,f, which is the charge on its faces for a stretch in the plane, is up to 0.46 C/m² in size, with the film's normal along (x, y, z) = (−0.60, −0.60, 0.53). With that normal, e₃₁,f is −0.46 C/m² for a stretch along (x, y, z) = (0.72, −0.69, 0.04), against −0.07 for one across that. Of the −0.46, −0.06 comes from the electrons with the atoms held, and −0.40 from the atoms' shifts, to which the vibration at 97 cm⁻¹ (62% O, 20% Sr and 18% Al, by kinetic energy) gives −0.44. The harvesting figure e₃₁,f²/ε is up to 2.0 GPa, with the normal along b, where e₃₁,f is 0.38 C/m² in size and the film's relative permittivity is 8.0.", "In size, the largest longitudinal d is 8.7 pC/N, along b. The largest voltage coefficient g of a plate with electrodes on its faces, which is d over the free crystal's permittivity, both along its normal, is 121 mV m/N, along b. The largest shear coefficient of any cut is 15.3 pC/N in size, with the field along (x, y, z) = (−0.93, 0.00, 0.38), and the shear in a plane that contains the field. The hydrostatic coefficient, which is the polarisation that an equal pressure on all sides gives, is 4.5 pC/N in size. For a field along the polar axis, in whichever sense gives the larger result, the least of the three principal strain coefficients is −3.5 pC/N.", "The remaining notes are on the crystal's structure and ground state.", "The crystal lies 15 meV per atom above another structure of this formula, a measured one (COD 2002284) in space group P2_1."]}, "run_times": {"this_property": ["r²SCAN DFPT Γ-point phonons, permittivity and Born charges with their ground state (14 atoms, 48 k-points, further k-points of its own for the field's response): 35 s on 16 vCPUs (AMD EPYC).", "r²SCAN single point with Berry-phase polarisation, 9 runs (14 atoms, 75 k-points): 37 s to 1.7 min each on 4 vCPUs (AMD EPYC), summing to 11 min.", "Together these used 52 vCPU-minutes."]}}